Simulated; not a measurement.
{"formula": "C4H6BF4LiO2", "space_group": "P2_12_12_1", "property": "orbital make-up of the electronic states", "method": {"name": "r²SCAN+rVV10, with Löwdin's projections of the states", "program": "our DFT code", "known_error": "In our tests on 61 crystals, our DFT code and VASP agreed within 0.05 eV on a centre and 1 point on a share nine times in ten, but another choice of orbitals often changes a share by 10 to 60% of itself, and typically moves a centre by 0.1 eV, or by 0.3 for an early metal's d and 0.7 for a metal's p."}, "notes": ["Our DFT code projects the states on free atoms' orbitals, made orthogonal by Löwdin's method, and our own script averages over energy, so counts and shares are approximate.", "A shell's centre is the mean energy of the middle 80% of its filled states, over all its element's atoms, and its marks are the means around their 10% and 90% points. Its count includes its share of the bonds, so a formally empty shell has one too.", "What a shell has below the lowest energy that is counted, as in the 2s bands of N, O and F, is left out, so its count can be short.", "Energies are from the valence-band top, and states are counted down to −12 eV. A shell may have gaps between its marks, so its centre is a mean and needn't be a level. Weight in a distant band can pull a mark far out, and the centre too.", "The shares of the highest filled and the lowest empty state are means over any states that are degenerate with them. Those within 0.3 eV can differ, since a flatter band nearby can outweigh that state.", "The rest of the states lies in shells that aren't named, such as most elements' outer s, or in no orbital, as between the atoms. Most metals' empty p shells aren't projected on, so their neighbours' counts and shares take in part of that weight.", "The remaining notes are on the crystal's structure and ground state.", "The gap in r²SCAN+rVV10 is typically 20 to 30% too narrow, by our tests."], "values": {"filled_shells": {"H 1s": {"electrons_per_atom": 0.7, "centre_eV": -4.09, "lower_mark_eV": -9.7, "upper_mark_eV": -0.7}, "B 2p": {"electrons_per_atom": 0.8, "centre_eV": -6.22, "lower_mark_eV": -6.5, "upper_mark_eV": -5.1}, "C 2p": {"electrons_per_atom": 2.7, "centre_eV": -3.77, "lower_mark_eV": -7.8, "upper_mark_eV": -1.1}, "O 2p": {"electrons_per_atom": 4.6, "centre_eV": -2.99, "lower_mark_eV": -7.8, "upper_mark_eV": -0.1}, "F 2p": {"electrons_per_atom": 5.6, "centre_eV": -3.94, "lower_mark_eV": -6.8, "upper_mark_eV": -2.2}}, "shares_within_0.3_eV_of_the_valence_band_top_percent": {"O 2p": 70, "C 2p": 20, "H 1s": 7, "the rest": 3}, "shares_within_0.3_eV_of_the_conduction_band_bottom_percent": {"C 2p": 52, "O 2p": 31, "H 1s": 11, "the rest": 6}, "shares_of_the_highest_filled_state_percent": {"O 2p": 74, "C 2p": 20, "H 1s": 3, "the rest": 3}, "shares_of_the_lowest_empty_state_percent": {"C 2p": 52, "O 2p": 30, "H 1s": 11, "the rest": 6}}, "structure": {"cell": {"a": 4.941, "b": 9.708, "c": 14.284}, "sites": [["Li", "4a", 0.0743, 0.0991, 0.0636], ["H", "4a", 0.1, 0.4896, 0.0781], ["H", "4a", 0.1111, 0.3255, 0.275], ["H", "4a", 0.1755, 0.9063, 0.8953], ["H", "4a", 0.1793, 0.6634, 0.8745], ["H", "4a", 0.236, 0.5516, 0.1861], ["H", "4a", 0.2348, 0.0844, 0.2758], ["B", "4a", 0.0778, 0.251, 0.8704], ["C", "4a", 0.0992, 0.8078, 0.0978], ["C", "4a", 0.104, 0.5756, 0.127], ["C", "4a", 0.1483, 0.2824, 0.3444], ["C", "4a", 0.1763, 0.1258, 0.3437], ["O", "4a", 0.1891, 0.9174, 0.0699], ["O", "4a", 0.2282, 0.6912, 0.0779], ["F", "4a", 0.1338, 0.1527, 0.9405], ["F", "4a", 0.1526, 0.2025, 0.7841], ["F", "4a", 0.202, 0.7796, 0.6276], ["F", "4a", 0.2789, 0.6271, 0.3926]], "relaxed_in": "r²SCAN+rVV10", "starting_structure": "a measured one from the Crystallography Open Database"}, "ground_state": {"method": "r²SCAN+rVV10", "program": "our DFT code", "energy_above_hull_meV_per_atom": 111, "magnetic_order": "none"}, "notes_on_the_results": {"notes": ["The remaining notes are on the crystal's structure and ground state.", "Its volume ends 7% smaller than in the measured structure from which it began. The calculation leaves out thermal and zero-point expansion."]}, "run_times": {"this_property": ["Our DFT code, r²SCAN+rVV10 single point with density of states (72 atoms, 45 k-points, 264-point k-mesh for the density of states): 3.2 min on 16 vCPUs (AMD EPYC)."]}}